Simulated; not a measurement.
{"formula": "Ca2Cu3In", "space_group": "Fmmm", "property": "relaxed structure and formation energy", "method": {"name": "r²SCAN", "program": "dft", "known_error": "On alloys and other crystals with few anions or none in our tests, it missed measured formation enthalpies by 0.05 eV per atom and volumes by 1.5% on average. Its competing phases and elements may have used any of our builds. Put on one zero, their energies agreed within 0.13 meV per atom in nine of ten, but about one magnetic run in fifty ended in another state."}, "notes": ["A learned potential took the relaxation's first steps, and DFT finished it. No distortion of lower symmetry was looked for, except any that an order of spins or orbitals brings, so the crystal may be unstable against one.", "The hull is built from a list of measured and predicted phases of these elements, in the same method. Most of those were relaxed by a learned potential and then loosely by DFT, which in a few left the potential's cell as it was.", "In our tests the cohesive energies of 22 transition metals missed by 0.4 eV per atom on average, and a compound carries its elements' errors in proportion.", "The states at the Fermi level are averaged over about 0.1 eV.", "A label such as Ca1 counts that element's sites, in the structure's order.", "The formation energy is relative to fcc Ca, fcc Cu and tetragonal In.", "Our list of phases has no other structure of this formula, so none was compared."], "values": {"formation_energy_eV_per_atom": -0.136, "energy_above_hull_meV_per_atom": 144, "cohesive_energy_eV_per_atom": 3.18, "band_gap_eV": 0.0, "states_at_fermi_level_per_eV_per_atom": 0.58, "unenhanced_sommerfeld_coefficient_mJ_per_K2_per_mol_of_atoms": 1.37, "density_g_per_cm3": 4.94, "volume_Å3_per_atom": 21.61, "magnetic_order": "none", "dimensions_of_bonding": 3, "is_polar": false, "nearest_neighbours_Å": {"Cu–Cu": 2.42, "Cu–In": 2.61, "Ca–Cu": 3.07, "Ca–In": 3.2}, "neighbours": {"Ca1": "4 In at 3.20 Å and 8 Cu at 3.23 Å", "Ca2": "10 Cu (2 at 3.07, 4 at 3.08 and 4 at 3.28 Å) and 2 In at 3.22 Å", "Cu1": "2 Cu at 2.43 Å, 1 In at 2.62 Å and 6 Ca (2 at 3.07 and 4 at 3.23 Å)", "Cu2": "2 Cu at 2.42 and 2.43 Å, 1 In at 2.61 Å and 6 Ca (2 at 3.08, 2 at 3.23 and 2 at 3.28 Å)", "In": "3 Cu (2 at 2.61 and 1 at 2.62 Å) and 6 Ca (4 at 3.20 and 2 at 3.22 Å)"}, "shortest_distances_of_other_pairs_Å": {"Ca–Ca": 3.78}, "lowest_mixture_of_other_formulas": [{"formula": "CaCu5", "space_group": "P6/mmm", "share_of_atoms": 0.6, "formation_energy_eV_per_atom": -0.115, "structure_is_from": "the Materials Project"}, {"formula": "Ca2In", "space_group": "Pnma", "share_of_atoms": 0.2, "formation_energy_eV_per_atom": -0.468, "structure_is_from": "the Materials Project"}, {"formula": "CaIn", "space_group": "I4/mmm", "share_of_atoms": 0.2, "formation_energy_eV_per_atom": -0.586, "structure_is_from": "the Materials Project"}], "energy_above_that_mixture_meV_per_atom": 144}, "structure": {"cell": {"a": 7.865, "b": 8.743, "c": 15.083}, "sites": [["Ca", "8f", 0.25, 0.25, 0.25], ["Ca", "8g", 0.2404, 0, 0], ["Cu", "8i", 0, 0, 0.1608], ["Cu", "16m", 0, 0.2594, 0.4197], ["In", "8i", 0, 0, 0.3345]], "relaxed_in": "r²SCAN", "before_relaxation": {"source": "a guess, made by putting other elements into a known structure and scaling its cell", "space_group": "Fmmm", "cell": {"a": 7.834, "b": 8.78, "c": 15.015}, "sites": [["Ca", "8f", 0.25, 0.25, 0.25], ["Ca", "8g", 0.2399, 0, 0], ["Cu", "8i", 0, 0, 0.1675], ["Cu", "16m", 0, 0.2464, 0.4158], ["In", "8i", 0, 0, 0.3338]]}}, "notes_on_the_results": {"notes": ["No lower state came from starting with parallel spins."]}, "run_times": {"relaxation_and_ground_state": ["The learned potential PET-MAD, first guess at the structure, which DFT may not use (12 atoms): 13 s on 4 vCPUs (AMD EPYC).", "r²SCAN single point, 4 runs (12 atoms): from 14 s (128 k-points, light settings) to 27 s (128 k-points, spin-polarised, light settings) on 4 vCPUs (AMD EPYC), summing to 84 s.", "r²SCAN single point (12 atoms, 400 k-points): 13 s on 16 vCPUs (AMD EPYC).", "r²SCAN relaxation, 2 runs (12 atoms, 5 steps): 15 s (189 k-points) and 22 s (400 k-points) on 16 vCPUs (AMD EPYC).", "r²SCAN single point with band energies (12 atoms, 189 k-points, bands at 160 k-points): 24 s on 16 vCPUs (AMD EPYC).", "Together these used 26 vCPU-minutes."]}}